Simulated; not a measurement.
{"formula": "YScCTe", "space_group": "P6_3mc", "property": "electric field gradients and quadrupole couplings", "method": {"name": "r²SCAN", "program": "dft", "known_error": "In our tests on 74 crystals, 83 quadrupole couplings of various elements lay typically 10% from the measured ones, and within 25% four times in five, though small ones can be far off."}, "notes": ["The gradients are for atoms at rest. Vzz is the tensor's principal value of largest size. A coupling is the size of eQVzz/h, for the isotope's tabulated quadrupole moment Q (Stone, IAEA, INDC(NDS)-0833, 2021).", "Spin–orbit coupling is left out, which can move the gradients at and beside Te. In our tests it moved some heavy elements' by next to nothing, and Bi's in Bi₂Se₃ by over half."], "caution": "Some of these results are doubtful; see the notes after them.", "structure": {"cell": {"a": 3.729, "c": 13.519}, "sites": [["Y", "2b", "1/3", "2/3", 0], ["Sc", "2b", "1/3", "2/3", 0.3157], ["C", "2a", 0, 0, 0.4036], ["Te", "2b", "1/3", "2/3", 0.6665]], "relaxed_in": "r²SCAN", "starting_structure": "a calculated one from the Open Quantum Materials Database"}, "values": {"sites": {"Y": {"Vzz_1e21_V_per_m2": 2.08, "asymmetry": 0.0}, "Sc": {"Vzz_1e21_V_per_m2": 0.49, "asymmetry": 0.0, "Vzz_axis": "along c", "isotope": "45Sc", "quadrupole_coupling_size_MHz": 2.61, "highest_NQR_line_MHz": 0.559}, "C": {"Vzz_1e21_V_per_m2": 0.26, "asymmetry": 0.0}, "Te": {"Vzz_1e21_V_per_m2": 8.51, "asymmetry": 0.0}}}, "ground_state": {"method": "r²SCAN", "program": "dft", "energy_above_hull_meV_per_atom": 63, "magnetic_order": "none"}, "notes_on_the_results": {"notes": ["At Y, C and Te, a coarser mesh of k-points may change the gradient by up to a quarter, or by 0.04 × 10²¹ V/m² where it is small."]}, "run_times": {"this_property": ["r²SCAN single point with electric field gradients (8 atoms, 2,904 k-points): 12 s on 16 vCPUs (AMD EPYC).", "r²SCAN single point with electric field gradients (8 atoms, 1,445 k-points): 26 s on 4 vCPUs (Intel Xeon).", "Together these used 4.9 vCPU-minutes."]}}